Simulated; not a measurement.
{"material": "amorphous B₀.₆Hf₀.₄O₁.₇ on monolayer MoTe₂", "family": "amorphous insulators on monolayer channels", "design": {"channel": "MoTe2", "host": "B", "guest": "Hf", "share": 0.4, "nitrogen": 0}, "what": "one periodic stack of amorphous B₀.₆Hf₀.₄O₁.₇ and monolayer MoTe₂, with two interfaces", "formula": "Hf24Mo12B36H8O106Te24", "method": "A stack is periodic, with one perfect trigonal prismatic sheet of 12 formula units between the two faces of a film of the insulator. The film was melted and quenched alone by the learned potential PET-MAD, with every mass set to 25 u, and four hydrogens on each face, which extra anions balance (two H₂O in an oxide). Restraints kept it within 21 Å, the anions apart, and each hydrogen on an anion near its face. That potential, with D3's dispersion, laid the sheet on the film and set the stack's height. Then r²SCAN+rVV10 relaxed its atoms for up to about eight steps at Γ, and r²SCAN at one other k-point lined up the sheet and the film's middle by the potentials at their atoms. The insulator's edges are medians over 6 cells of the glass alone, which PET-MAD quenched and r²SCAN relaxed. They are from PBE0 with 1/ε∞ of exact exchange, in one snapshot of PET-MAD's zero-point and 300 K vibrations. The sheet is cut from the 2H crystal, as r²SCAN+rVV10 relaxes that. Its edges are the free sheet's in HSE06, each moved as spin–orbit coupling moves r²SCAN's. The code is our DFT code, but for the crystal, the spin–orbit shifts and the glass's ε∞, which are VASP's.", "check_against_measurements": {"summary": "This method failed its check, against 20 barriers for holes by photoemission on MoS₂ and WS₂ of one or more layers. A change of insulator was 1.31 eV off (root mean square), where 0.5 was allowed and predicting no change gives 1.28. The values were 1.0 eV off, and the worst, one each of TiO₂ and ZnO, 2.5 eV. Three changes of channel on silica were 0.95 eV off, against 0.57. Six conduction edges by internal photoemission were from 0.4 eV too low to 1.4 eV too high. These figures are from before hydrogen was tethered to the anions in the melt. The channel's gap, which the barrier for electrons subtracts, is unchecked, as are the density, the permittivity and the bonds.", "properties": {}}, "caveats": ["The barriers rest on the dipoles of the film's faces, which the potential and the assumed amount of hydrogen set, and the standard errors leave that out. The potential feels no long-range field, and nothing keeps a film unpolarised. So a stack's barriers are for the film's middle, between faces whose own can differ by 2 eV. An insulator that is grown on a sheet may meet it quite differently, and its screening of the sheet's gap isn't included.", "A stack has a gap if r²SCAN gives it over 0.3 eV at its one k-point. The others are averaged in, and the mean is unsound if they are the majority.", "By our own rule, a cell is partly crystallised if its cations' strongest Bragg peak is over half a perfect crystal's. Glassy ones have 0.15 to 0.4 of it, and some lie between.", "The hybrid's gaps of these glasses can miss those of real films by about 2 eV either way. Silica's is 9.9 eV against a measured 8.9 (Afanas'ev and Stesmans, 2000).", "The quick quench leaves defects in some films, such as molecules of water, or silicon with under four anions."], "this_stack": {"electron_barrier_ev": 2.297, "hole_barrier_ev": 4.217, "r2scan_gap_at_one_k_point_ev": 1.505}, "mean_of_all_stacks": {"electron_barrier_ev": 2.137, "hole_barrier_ev": 4.378, "percent_with_a_gap": 100.0}, "partly_crystallised": false, "strongest_bragg_peak_of_the_cations": 0.132, "closest_pair_across_without_hydrogen": {"atoms": "Te–O", "angstrom": 2.86}, "hydrogens_on_no_anion": 0, "oxygens_with_two_or_more_hydrogens": 2, "quench_ps": 14.1, "structure_from_learned_potential": {"lattice_angstrom": [[12.271, 0.0, 0.0], [-6.135, 10.627, 0.0], [0.0, 0.0, 25.373]], "sites_fractional": [["Mo", 0.174, 0.6567, 0.0651], ["Te", 0.8397, 0.3233, 0.9932], ["Te", 0.8404, 0.3222, 0.1352], ["Mo", 0.34, 0.9897, 0.0648], ["Te", 0.0077, 0.6577, 0.995], ["Te", 0.0073, 0.6548, 0.1372], ["Mo", 0.1721, 0.1546, 0.0624], ["Te", 0.8421, 0.8239, 0.9945], ["Te", 0.8381, 0.8239, 0.1357], ["Mo", 0.3414, 0.4928, 0.0624], ["Te", 0.0055, 0.1561, 0.9922], ["Te", 0.0088, 0.1579, 0.1344], ["Mo", 0.5078, 0.8238, 0.0643], ["Te", 0.1727, 0.4914, 0.9929], ["Te", 0.175, 0.4888, 0.1349], ["Mo", 0.5099, 0.3237, 0.0616], ["Te", 0.1694, 0.9817, 0.9957], ["Te", 0.1742, 0.9924, 0.1359], ["Mo", 0.6736, 0.657, 0.0641], ["Te", 0.3408, 0.3239, 0.992], ["Te", 0.3425, 0.3237, 0.1299], ["Mo", 0.8405, 0.9911, 0.0643], ["Te", 0.5094, 0.6595, 0.9924], ["Te", 0.5061, 0.6558, 0.1347], ["Mo", 0.6732, 0.1573, 0.0638], ["Te", 0.3403, 0.8232, 0.9939], ["Te", 0.3412, 0.8238, 0.1356], ["Mo", 0.8414, 0.4901, 0.0649], ["Te", 0.5052, 0.1534, 0.9921], ["Te", 0.5069, 0.1584, 0.1343], ["Mo", 0.0054, 0.8213, 0.0669], ["Te", 0.6786, 0.4931, 0.9929], ["Te", 0.6723, 0.4883, 0.1345], ["Mo", 0.0072, 0.3236, 0.0637], ["Te", 0.6735, 0.9907, 0.9932], ["Te", 0.6737, 0.9914, 0.1349], ["B", 0.5835, 0.7779, 0.7578], ["O", 0.9321, 0.2085, 0.3387], ["O", 0.668, 0.8682, 0.7247], ["O", 0.622, 0.6127, 0.6029], ["O", 0.9889, 0.1274, 0.4301], ["O", 0.6382, 0.1415, 0.8759], ["O", 0.2583, 0.3073, 0.2409], ["O", 0.8139, 0.5684, 0.7496], ["B", 0.6853, 0.0238, 0.3152], ["O", 0.4953, 0.9464, 0.4558], ["O", 0.1492, 0.9186, 0.3108], ["O", 0.488, 0.7908, 0.7795], ["B", 0.0755, 0.0024, 0.6224], ["O", 0.0295, 0.4685, 0.5815], ["B", 0.3335, 0.4816, 0.6695], ["O", 0.0266, 0.051, 0.5386], ["O", 0.1993, 0.7631, 0.2859], ["O", 0.7127, 0.7928, 0.2626], ["O", 0.2906, 0.8383, 0.5929], ["Hf", 0.5864, 0.9401, 0.6167], ["O", 0.4285, 0.2367, 0.3833], ["O", 0.1083, 0.6641, 0.6306], ["Hf", 0.0748, 0.4134, 0.3288], ["Hf", 0.7087, 0.5107, 0.8338], ["O", 0.7172, 0.1486, 0.3257], ["B", 0.8004, 0.8197, 0.3647], ["O", 0.2397, 0.2777, 0.4643], ["O", 0.2046, 0.1387, 0.3673], ["O", 0.3283, 0.1531, 0.7099], ["Hf", 0.14, 0.4785, 0.7185], ["O", 0.4207, 0.5478, 0.5193], ["O", 0.2566, 0.0593, 0.4993], ["O", 0.2541, 0.6258, 0.5848], ["B", 0.6992, 0.518, 0.7246], ["O", 0.3703, 0.5024, 0.4257], ["O", 0.8433, 0.8076, 0.6708], ["B", 0.1447, 0.0846, 0.8754], ["O", 0.8207, 0.8432, 0.4147], ["B", 0.9434, 0.5925, 0.2812], ["O", 0.9623, 0.504, 0.7653], ["O", 0.0666, 0.1385, 0.2747], ["O", 0.099, 0.3539, 0.7707], ["O", 0.4719, 0.3716, 0.2446], ["B", 0.1402, 0.732, 0.7135], ["O", 0.7739, 0.0151, 0.6301], ["O", 0.5567, 0.4055, 0.8741], ["O", 0.6241, 0.2513, 0.4047], ["O", 0.8136, 0.2842, 0.7644], ["O", 0.6011, 0.9401, 0.3486], ["O", 0.7452, 0.9989, 0.275], ["B", 0.5406, 0.2928, 0.4091], ["O", 0.0273, 0.8736, 0.6176], ["Hf", 0.2598, 0.4628, 0.5639], ["B", 0.6534, 0.4484, 0.4792], ["O", 0.0284, 0.5503, 0.2893], ["Hf", 0.9324, 0.1224, 0.5791], ["Hf", 0.8079, 0.2272, 0.6891], ["O", 0.549, 0.6923, 0.4573], ["O", 0.2005, 0.8605, 0.4597], ["Hf", 0.3373, 0.3435, 0.39], ["O", 0.9044, 0.0909, 0.8447], ["O", 0.6292, 0.1191, 0.6512], ["Hf", 0.2107, 0.1789, 0.5312], ["Hf", 0.5534, 0.0494, 0.392], ["O", 0.8937, 0.2583, 0.6102], ["O", 0.6196, 0.5728, 0.2701], ["O", 0.5399, 0.9622, 0.5468], ["O", 0.8551, 0.9266, 0.3289], ["Hf", 0.3096, 0.0706, 0.3334], ["B", 0.6151, 0.2282, 0.6501], ["O", 0.329, 0.3252, 0.5785], ["O", 0.1015, 0.2794, 0.5483], ["O", 0.4254, 0.1697, 0.8152], ["O", 0.8384, 0.663, 0.6124], ["O", 0.4427, 0.4412, 0.3277], ["O", 0.823, 0.507, 0.2687], ["O", 0.4838, 0.0877, 0.3201], ["Hf", 0.1309, 0.6093, 0.4577], ["B", 0.3465, 0.2723, 0.2506], ["O", 0.9181, 0.2873, 0.4774], ["O", 0.3838, 0.3983, 0.6849], ["B", 0.2247, 0.0999, 0.7412], ["Hf", 0.452, 0.4931, 0.7558], ["O", 0.4134, 0.5683, 0.6286], ["O", 0.7369, 0.1417, 0.4368], ["O", 0.6713, 0.5353, 0.6756], ["O", 0.1619, 0.3167, 0.3672], ["Hf", 0.8194, 0.3604, 0.4373], ["O", 0.1331, 0.129, 0.7352], ["B", 0.1733, 0.9546, 0.4725], ["O", 0.7977, 0.8409, 0.526], ["B", 0.266, 0.8544, 0.4169], ["Hf", 0.6404, 0.689, 0.5205], ["Hf", 0.3632, 0.2412, 0.6424], ["Hf", 0.918, 0.9602, 0.4736], ["B", 0.2746, 0.7439, 0.5541], ["O", 0.7277, 0.7029, 0.3431], ["O", 0.5858, 0.6688, 0.7669], ["O", 0.6263, 0.2635, 0.2493], ["O", 0.2217, 0.8378, 0.6839], ["O", 0.7161, 0.3269, 0.6733], ["O", 0.2012, 0.0879, 0.6112], ["B", 0.2078, 0.7861, 0.6323], ["B", 0.8226, 0.1583, 0.4741], ["O", 0.021, 0.7026, 0.7243], ["Hf", 0.0297, 0.1679, 0.7832], ["Hf", 0.1028, 0.3274, 0.4531], ["O", 0.3358, 0.5485, 0.7193], ["B", 0.4654, 0.8984, 0.5046], ["O", 0.3629, 0.3987, 0.8153], ["O", 0.461, 0.8607, 0.6721], ["Hf", 0.384, 0.8366, 0.7388], ["O", 0.9848, 0.7177, 0.2858], ["B", 0.3512, 0.0563, 0.7908], ["O", 0.3463, 0.9625, 0.389], ["O", 0.0588, 0.9338, 0.4567], ["O", 0.396, 0.9782, 0.7786], ["O", 0.8713, 0.3539, 0.3562], ["O", 0.5147, 0.231, 0.6292], ["B", 0.4402, 0.5803, 0.4648], ["O", 0.1827, 0.4885, 0.4972], ["O", 0.806, 0.6915, 0.8475], ["B", 0.7727, 0.9075, 0.2863], ["B", 0.9069, 0.7846, 0.6332], ["O", 0.9072, 0.9503, 0.7727], ["O", 0.8011, 0.4163, 0.8312], ["O", 0.136, 0.6717, 0.536], ["B", 0.1345, 0.2594, 0.2572], ["B", 0.5319, 0.6512, 0.6132], ["Hf", 0.8677, 0.8805, 0.8452], ["B", 0.7176, 0.6076, 0.6313], ["O", 0.3273, 0.1598, 0.2651], ["B", 0.8546, 0.3937, 0.7885], ["Hf", 0.0364, 0.1171, 0.3518], ["O", 0.7127, 0.8599, 0.8767], ["O", 0.6742, 0.5556, 0.5018], ["B", 0.5088, 0.463, 0.2832], ["O", 0.6044, 0.4579, 0.7617], ["B", 0.6852, 0.688, 0.2927], ["O", 0.3577, 0.7817, 0.5119], ["O", 0.9516, 0.5376, 0.444], ["O", 0.9009, 0.1419, 0.7211], ["B", 0.1187, 0.5984, 0.5846], ["O", 0.5684, 0.765, 0.5924], ["Hf", 0.8433, 0.9577, 0.6989], ["B", 0.9358, 0.5917, 0.7457], ["B", 0.1126, 0.8033, 0.2941], ["O", 0.0987, 0.4605, 0.4071], ["O", 0.719, 0.3897, 0.4902], ["B", 0.9719, 0.3846, 0.6194], ["O", 0.8273, 0.0763, 0.51], ["B", 0.1634, 0.6402, 0.2939], ["O", 0.1603, 0.1807, 0.8415], ["O", 0.0917, 0.342, 0.2602], ["O", 0.2252, 0.5831, 0.3082], ["O", 0.9972, 0.0483, 0.6387], ["O", 0.2001, 0.6732, 0.7373], ["Hf", 0.3775, 0.2713, 0.8581], ["O", 0.2561, 0.1182, 0.9015], ["O", 0.2257, 0.0209, 0.7803], ["O", 0.2052, 0.4239, 0.6512], ["O", 0.5585, 0.3941, 0.4396], ["O", 0.0354, 0.973, 0.8815], ["B", 0.8375, 0.2342, 0.341], ["O", 0.9784, 0.4072, 0.6736], ["O", 0.2384, 0.7364, 0.4039], ["H", 0.5431, 0.1526, 0.2955], ["H", 0.7681, 0.542, 0.2649], ["H", 0.7071, 0.3326, 0.2601], ["H", 0.5738, 0.3015, 0.2443], ["H", 0.5633, 0.1163, 0.8553], ["H", 0.9196, 0.132, 0.8784], ["H", 0.6946, 0.9276, 0.8747], ["H", 0.6993, 0.2192, 0.8595]]}, "structure_after_r2scan": {"lattice_angstrom": [[12.271, 0.0, 0.0], [-6.135, 10.627, 0.0], [0.0, 0.0, 25.373]], "sites_fractional": [["Mo", 0.1797, 0.6318, 0.0587], ["Te", 0.8494, 0.3004, 0.9891], ["Te", 0.8501, 0.3004, 0.1293], ["Mo", 0.3493, 0.9698, 0.0585], ["Te", 0.0164, 0.6342, 0.9871], ["Te", 0.0168, 0.6331, 0.1315], ["Mo", 0.1762, 0.1274, 0.0564], ["Te", 0.8489, 0.8017, 0.9887], ["Te", 0.8462, 0.8, 0.1287], ["Mo", 0.3503, 0.4724, 0.0568], ["Te", 0.0137, 0.134, 0.986], ["Te", 0.0171, 0.1337, 0.1298], ["Mo", 0.5186, 0.7998, 0.0583], ["Te", 0.1811, 0.468, 0.9867], ["Te", 0.1846, 0.4677, 0.1296], ["Mo", 0.5212, 0.3001, 0.0555], ["Te", 0.1779, 0.9588, 0.9881], ["Te", 0.1811, 0.9666, 0.1298], ["Mo", 0.6787, 0.6325, 0.0577], ["Te", 0.3482, 0.3006, 0.9877], ["Te", 0.3501, 0.2985, 0.1231], ["Mo", 0.8492, 0.9712, 0.0584], ["Te", 0.5166, 0.6358, 0.9853], ["Te", 0.5145, 0.6326, 0.1298], ["Mo", 0.6784, 0.133, 0.0591], ["Te", 0.3494, 0.8003, 0.9886], ["Te", 0.35, 0.8011, 0.1286], ["Mo", 0.8528, 0.4709, 0.0591], ["Te", 0.515, 0.1313, 0.9854], ["Te", 0.514, 0.1353, 0.1298], ["Mo", 0.0148, 0.7964, 0.0598], ["Te", 0.6899, 0.4715, 0.9869], ["Te", 0.6819, 0.4668, 0.1282], ["Mo", 0.0191, 0.3001, 0.0586], ["Te", 0.6818, 0.9704, 0.9883], ["Te", 0.6818, 0.9679, 0.1299], ["B", 0.5882, 0.7908, 0.7433], ["O", 0.936, 0.2191, 0.3404], ["O", 0.6594, 0.8678, 0.7016], ["O", 0.6204, 0.6083, 0.6057], ["O", 0.9916, 0.1389, 0.4314], ["O", 0.6229, 0.0909, 0.8576], ["O", 0.2589, 0.3107, 0.2367], ["O", 0.8108, 0.5531, 0.7531], ["B", 0.6885, 0.0332, 0.3203], ["O", 0.5078, 0.9748, 0.4653], ["O", 0.1479, 0.931, 0.3176], ["O", 0.5098, 0.82, 0.771], ["B", 0.0786, 0.0032, 0.6187], ["O", 0.0387, 0.475, 0.5834], ["B", 0.3305, 0.4834, 0.6733], ["O", 0.0303, 0.0601, 0.5368], ["O", 0.2013, 0.779, 0.2913], ["O", 0.7164, 0.8008, 0.2651], ["O", 0.2804, 0.8488, 0.5945], ["Hf", 0.5929, 0.9341, 0.6265], ["O", 0.4318, 0.2477, 0.3876], ["O", 0.1062, 0.6682, 0.6327], ["Hf", 0.0815, 0.4274, 0.33], ["Hf", 0.6992, 0.488, 0.8394], ["O", 0.7208, 0.1592, 0.329], ["B", 0.7961, 0.8265, 0.3679], ["O", 0.2446, 0.2893, 0.4654], ["O", 0.2099, 0.153, 0.3701], ["O", 0.2684, 0.1467, 0.7081], ["Hf", 0.1378, 0.4847, 0.7214], ["O", 0.4197, 0.5525, 0.5227], ["O", 0.2483, 0.0616, 0.4948], ["O", 0.2589, 0.6388, 0.587], ["B", 0.6984, 0.517, 0.7288], ["O", 0.3741, 0.5141, 0.4284], ["O", 0.8659, 0.8147, 0.6775], ["B", 0.1292, 0.0769, 0.8671], ["O", 0.8067, 0.8497, 0.4184], ["B", 0.946, 0.6054, 0.2844], ["O", 0.9687, 0.5037, 0.7688], ["O", 0.0712, 0.1494, 0.277], ["O", 0.0989, 0.3581, 0.772], ["O", 0.4736, 0.3812, 0.2441], ["B", 0.1363, 0.7362, 0.7163], ["O", 0.7869, 0.0303, 0.6316], ["O", 0.5448, 0.3833, 0.8757], ["O", 0.6297, 0.2661, 0.407], ["O", 0.8191, 0.2846, 0.764], ["O", 0.6064, 0.9527, 0.3555], ["O", 0.7449, 0.0052, 0.2799], ["B", 0.5461, 0.3073, 0.4115], ["O", 0.0293, 0.8744, 0.6143], ["Hf", 0.2589, 0.4718, 0.5668], ["B", 0.6613, 0.4674, 0.4798], ["O", 0.0322, 0.5649, 0.2932], ["Hf", 0.9351, 0.1288, 0.5792], ["Hf", 0.8087, 0.2266, 0.6884], ["O", 0.5458, 0.7064, 0.4632], ["O", 0.1877, 0.8587, 0.4571], ["Hf", 0.3419, 0.3563, 0.3911], ["O", 0.8913, 0.1189, 0.8476], ["O", 0.6244, 0.1124, 0.6588], ["Hf", 0.2142, 0.1862, 0.5308], ["Hf", 0.5575, 0.0628, 0.3969], ["O", 0.898, 0.2659, 0.6106], ["O", 0.624, 0.5801, 0.2718], ["O", 0.5454, 0.9589, 0.5563], ["O", 0.8566, 0.9337, 0.3325], ["Hf", 0.3136, 0.0831, 0.3368], ["B", 0.6063, 0.2198, 0.6582], ["O", 0.3303, 0.3277, 0.5816], ["O", 0.1064, 0.2877, 0.5497], ["O", 0.4016, 0.1793, 0.8064], ["O", 0.8372, 0.6672, 0.6144], ["O", 0.4438, 0.4484, 0.3276], ["O", 0.8268, 0.5179, 0.2714], ["O", 0.4883, 0.0994, 0.3244], ["Hf", 0.1375, 0.6228, 0.4593], ["B", 0.3492, 0.2807, 0.2495], ["O", 0.9254, 0.3026, 0.4786], ["O", 0.3805, 0.4002, 0.6894], ["B", 0.175, 0.0736, 0.7422], ["Hf", 0.4528, 0.5015, 0.7589], ["O", 0.4128, 0.5699, 0.6326], ["O", 0.7448, 0.1587, 0.4377], ["O", 0.675, 0.5381, 0.6794], ["O", 0.1657, 0.3283, 0.3693], ["Hf", 0.8257, 0.3749, 0.438], ["O", 0.0632, 0.0724, 0.7406], ["B", 0.1625, 0.9553, 0.4696], ["O", 0.7975, 0.8583, 0.5304], ["B", 0.27, 0.8628, 0.4187], ["Hf", 0.6421, 0.7034, 0.5246], ["Hf", 0.3529, 0.2406, 0.6458], ["Hf", 0.9139, 0.97, 0.4741], ["B", 0.2735, 0.7577, 0.5564], ["O", 0.7261, 0.7095, 0.346], ["O", 0.5861, 0.681, 0.7548], ["O", 0.6284, 0.2703, 0.2528], ["O", 0.2115, 0.8427, 0.6861], ["O", 0.7111, 0.323, 0.6763], ["O", 0.2033, 0.0876, 0.6066], ["B", 0.2004, 0.7933, 0.6345], ["B", 0.8301, 0.1739, 0.475], ["O", 0.0149, 0.6989, 0.7272], ["Hf", 0.0121, 0.175, 0.7892], ["Hf", 0.109, 0.3402, 0.4539], ["O", 0.3311, 0.5509, 0.7225], ["B", 0.4724, 0.914, 0.5118], ["O", 0.3676, 0.416, 0.8204], ["O", 0.4419, 0.8599, 0.6705], ["Hf", 0.3818, 0.8465, 0.7394], ["O", 0.9858, 0.7304, 0.2893], ["B", 0.3339, 0.0608, 0.7864], ["O", 0.3514, 0.9749, 0.394], ["O", 0.0476, 0.9345, 0.4542], ["O", 0.3904, 0.9917, 0.7751], ["O", 0.8766, 0.3658, 0.3576], ["O", 0.4994, 0.2169, 0.642], ["B", 0.4405, 0.5899, 0.4688], ["O", 0.1866, 0.4998, 0.4992], ["O", 0.7798, 0.6688, 0.8482], ["B", 0.7745, 0.9148, 0.2894], ["B", 0.9135, 0.7871, 0.6353], ["O", 0.8415, 0.9225, 0.7773], ["O", 0.8049, 0.4068, 0.8344], ["O", 0.1353, 0.6782, 0.538], ["B", 0.1399, 0.2686, 0.2573], ["B", 0.5317, 0.6473, 0.6168], ["Hf", 0.8366, 0.854, 0.8464], ["B", 0.7174, 0.6064, 0.6341], ["O", 0.3314, 0.1716, 0.2693], ["B", 0.859, 0.3902, 0.7911], ["Hf", 0.0402, 0.1273, 0.3531], ["O", 0.6952, 0.8563, 0.8785], ["O", 0.679, 0.5732, 0.5029], ["B", 0.5115, 0.4706, 0.2831], ["O", 0.602, 0.4619, 0.7654], ["B", 0.6875, 0.6952, 0.2947], ["O", 0.3581, 0.8004, 0.5147], ["O", 0.9595, 0.5516, 0.4434], ["O", 0.8994, 0.1447, 0.7223], ["B", 0.1226, 0.6068, 0.5866], ["O", 0.57, 0.7619, 0.5955], ["Hf", 0.8579, 0.965, 0.7001], ["B", 0.9347, 0.5861, 0.7488], ["B", 0.1125, 0.8167, 0.2992], ["O", 0.1063, 0.4742, 0.4084], ["O", 0.7288, 0.4103, 0.4906], ["B", 0.9762, 0.3913, 0.621], ["O", 0.832, 0.0897, 0.5102], ["B", 0.167, 0.656, 0.2975], ["O", 0.1529, 0.1859, 0.8376], ["O", 0.1015, 0.3545, 0.2633], ["O", 0.23, 0.5986, 0.3102], ["O", 0.0033, 0.0515, 0.6364], ["O", 0.201, 0.6816, 0.7394], ["Hf", 0.3611, 0.2699, 0.8598], ["O", 0.2367, 0.1001, 0.8924], ["O", 0.2037, 0.0075, 0.7783], ["O", 0.2033, 0.4269, 0.6537], ["O", 0.5663, 0.4118, 0.4403], ["O", 0.015, 0.9703, 0.8682], ["B", 0.8418, 0.2451, 0.3428], ["O", 0.9793, 0.413, 0.6749], ["O", 0.2545, 0.7485, 0.4066], ["H", 0.5476, 0.1637, 0.2993], ["H", 0.7714, 0.5512, 0.264], ["H", 0.7083, 0.3412, 0.2634], ["H", 0.5773, 0.3073, 0.243], ["H", 0.5538, 0.0866, 0.8377], ["H", 0.9082, 0.1409, 0.8845], ["H", 0.6657, 0.9146, 0.8705], ["H", 0.6958, 0.1686, 0.8467]]}, "definitions": "The barrier for holes is the channel's valence edge less the insulator's, and that for electrons is the insulator's conduction edge less the channel's. By our own rule, the glass's valence edge passes over one filled level for every 20 anions, which in oxides usually puts it 0.2 to 0.7 eV under the highest, and with nitrogen can put it further. Its conduction edge passes over up to as many empty levels that are spread over fewer than ten atoms.", "run_times": ["r²SCAN and HSE06 on the channel in our DFT code, 2 runs (3 to 12 atoms): 17 to 235 s each on 16 vCPUs (AMD EPYC, Intel Xeon).", "melt, quench and vibrations of the glass with PET-MAD, 6 runs (116 atoms): 936 to 1,379 s each on 4 vCPUs (Intel Xeon).", "r²SCAN relaxation of the glass in our DFT code, 6 runs (116 atoms): 225 to 926 s each on 16 vCPUs (AMD EPYC).", "levels of the glass in our DFT code, once with HSE06 and twice with dielectric-dependent PBE0, 6 runs (116 atoms): 407 to 708 s each on 16 vCPUs (AMD EPYC, Intel Xeon).", "melt and quench of the film with PET-MAD, 16 runs (174 atoms): 967 to 1,529 s each on 4 vCPUs (Intel Xeon).", "relaxation of the sheet on the film with PET-MAD and D3, 16 runs (210 atoms): 500 to 803 s each on 4 vCPUs (AMD EPYC).", "r²SCAN+rVV10 relaxation of the stack in our DFT code, 16 runs (210 atoms): 131 to 244 s each on 16 vCPUs (AMD EPYC)."]}